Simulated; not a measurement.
{"formula": "Ce3Au3Sb4", "space_group": "I-43d", "property": "magnetic ordering temperature, exchange couplings and magnons", "method": {"name": "r²SCAN linear response, with a classical Monte Carlo", "program": "The DFT code and UppASD 6.0.2", "known_error": "Our tests had too few crystals with such spins to give its error."}, "notes": ["These values belong to the calculated collinear order, which may well not be the real one, and another order would have others.", "The spins are turned slightly, with all the electrons free to relax, and the energy is mapped on E = −Σ J e·e over pairs of unit vectors, so a positive J favours parallel spins.", "The response is on a k-mesh of 60 points, with 212 empty bands and a smearing of 0.05 eV.", "The Curie–Weiss temperature is much rougher than an ordering temperature, and can have the wrong sign where couplings compete.", "With the same couplings, quantum spins S would have mean-field and Curie–Weiss temperatures (S + 1)/S times as large as these classical ones.", "The remaining notes are on the crystal's structure and ground state.", "r²SCAN leaves the 4f electron of trivalent Ce at the Fermi level, which can make an insulator a metal. A partly filled 4f shell has several states in r²SCAN, and a calculation can end in one that is up to 0.1 eV per atom above the lowest.", "In our tests on intermetallic compounds and pnictides of trivalent Ce, HSE06 narrowed the gap in over a third, and widened it in most others. So the gap in r²SCAN+rVV10 can be too wide as well as too narrow.", "r²SCAN+rVV10 can choose the wrong magnetic order, or give one to a crystal that really has none."], "caution": "Some of these results are doubtful; see the notes after them.", "values": {"curie_temperature_K": null}, "structure": {"cell": {"a": 10.081}, "sites": [["Ce", "12a", 0.375, 0, 0.25], ["Au", "12b", 0.875, 0, 0.25], ["Sb", "16c", 0.0854, 0.0854, 0.0854]], "relaxed_in": "r²SCAN+rVV10", "starting_structure": "a calculated one from the Open Quantum Materials Database"}, "ground_state": {"method": "r²SCAN+rVV10", "program": "dft", "energy_above_hull_meV_per_atom": 0, "magnetic_order": "ferrimagnetic", "kind_of_order_is_decided_in_this_method": false}, "notes_on_the_results": {"notes": ["Because of the f moments of Ce, none of the figures below is given as a value.", "In this calculation it is an insulator, with a gap of 0.43 eV. That is judged on a k-mesh, between whose points so narrow a gap may close. Its spins are Ce 1.01 μB, with what they induce around them. Spin–orbit coupling is left out, and the functional describes the f moments of Ce badly, so what follows may be far from the truth.", "The chief couplings in meV, each with the first atom's number of such neighbours and how their spins lie: Ce–Ce −0.08 to +0.23 (8 at 4.72 Å, half opposed), +0.02 to +0.17 (4 at 5.64 Å, 67% opposed), −0.15 to −0.01 (8 at 6.90 Å, half opposed), −0.01 to +0.02 (8 at 8.55 Å, half opposed), −0.01 (8 at 8.73 Å, parallel), −0.01 to +0.03 (16 at 9.92 Å, half opposed).", "All of one atom's couplings add up to: Ce −0.19 meV. In such a sum each counts as positive where it favours this order. The model fades them out between 7 and 14 Å, and each sum is of the faded ones, though the chief couplings are given whole. Couplings that aren't listed change these sums markedly. Pairs that the crystal's symmetry relates have different couplings in this order, which no Heisenberg model on a rigid lattice would give. One cause may be that the order strains the cell, so that the pairs' lengths differ from those listed by up to 0.02 Å. The couplings are therefore averaged, and then add up to: Ce −0.18 meV.", "Cooled in UppASD, the model ends in a spiral or canted state, 0.41 meV per spin below this order. In that state the Ce–Ce pairs at 4.72 Å that are parallel in this order have a mean cosine of −0.10, and the Ce–Ce pairs at 6.90 Å that are parallel in this order have a mean cosine of −0.69. That is for the averaged couplings. With those that were calculated, a small turn lowers this order's energy markedly, so a canted state or another order may lie lower.", "In a classical Monte Carlo (UppASD) the cooled state orders at 1.4 K, against 2.4 K in mean field. That state isn't the collinear order that was calculated. Couplings from small turns may not hold so far from the calculated order, so they suggest only that turning some spins would lower it. The Curie–Weiss temperature is −0.68 K for these classical spins. In a ferrimagnet the Curie–Weiss temperature describes only the susceptibility far above the transition, and says little about the transition itself.", "In our tests this response put near neighbours' couplings up to about 4 meV too far in favour of the order that it started from. With couplings as weak as these, that can decide whether the order is stable, and raise its temperature and its magnons' energies and speeds.", "The remaining notes are on the crystal's structure and ground state.", "The magnetic order is undecided, since the states that were compared may fill their orbitals differently.", "The ground state's band edges weren't searched for again with spin–orbit coupling, so its gap with that may be too wide."]}, "run_times": {"this_property": ["r²SCAN single point (20 atoms, 3×3×3 k-mesh, spin-polarised, light settings): 2.4 min on 16 vCPUs (AMD EPYC).", "r²SCAN single point with exchange couplings (20 atoms, 60 k-points, spin-polarised): 23 min on 32 vCPUs (AMD EPYC).", "UppASD, classical Heisenberg Monte Carlo temperature scan with the model's ground state (6 spins and 390 couplings per cell, supercells of some thousands of spins): 76 s on 16 vCPUs (AMD EPYC).", "Together these used 13 vCPU-hours."]}}